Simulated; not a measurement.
{"formula": "Co3B7O13I", "space_group": "R3c", "property": "phonon spectrum", "method": {"name": "harmonic phonons by finite displacements in r²SCAN+U", "program": "The DFT code for the forces and phonopy 4.13 for the interpolation, with our own scripts for the force constants and sums", "known_error": "In our tests of r²SCAN on magnetic insulators, mostly with a U, the highest optical frequency at Γ, without any longitudinal shift, was typically 1% from the measured one and at worst 35% (17 crystals), and the entropy, which lacks the spins' part, up to 22% too low (4)."}, "notes": ["The force constants are from frozen waves at 6 distinct wavevectors, on a superlattice that is at least 17 Å across.", "Its magnetic state has less symmetry than its space group, as has any distortion that comes with it, which can split modes, and where it makes two kinds of one named point, the softer is listed.", "The LO–TO splitting is from Born charges and ε∞ found by perturbation theory with PBEsol+U, on the crystal as relaxed in PBEsol+U, with a U of 3.32 eV on Co, so the longitudinal modes and the highest frequency are less sure than the rest.", "The optical frequencies at Γ are without the shift of the longitudinal modes.", "The sums over the modes are given whether or not the crystal survives to each temperature, and leave out anharmonicity, thermal expansion and the spins' part.", "An instability between the calculated wavevectors could be missed, as could a weak one to a uniform strain.", "The Debye temperature is that of a Debye spectrum with the same mean frequency, and can lie far from the usual one, which rests on the sound waves.", "The dispersion's lines are in the reciprocal axes of the conventional cell, and run from Γ up to the wave that doubles the primitive cell. A point with * is interpolated, which is least sure for the lowest branches, and can make a real mode imaginary. At ζ = 0 the longitudinal modes have their shift for that direction. The moments make some equivalent directions unlike. Each line is only one of those, and its indices don't say which. Only the lowest and the highest modes are listed, and … stands for the rest.", "Wavevectors q are in the reciprocal axes of the conventional cell.", "The values leave out spin–orbit coupling.", "The remaining notes are on the crystal's structure and ground state.", "In our tests on oxides, the gap in r²SCAN with a U missed measured ones by 0.5 eV on average, and was about as often too wide as too narrow.", "With spin–orbit coupling a gap in r²SCAN+U is usually too narrow, so it needn't be nearer the real one than the gap without.", "r²SCAN+U can choose the wrong magnetic order, or give one to a crystal that really has none.", "With a U, an order of the d orbitals can distort a crystal far more than it really does."], "caution": "Some of these results are doubtful; see the notes after them.", "structure": {"cell": {"a": 8.583, "c": 21.198}, "sites": [["Co", "18b", 0.0236, 0.5106, 0], ["B", "6a", 0, 0, 0.1014], ["B", "18b", 0.0026, 0.501, 0.2528], ["B", "18b", 0.1015, 0.2042, 0.4754], ["O", "6a", 0, 0, 0.4932], ["O", "18b", 0.0008, 0.1601, 0.6059], ["O", "18b", 0.0225, 0.2188, 0.9163], ["O", "18b", 0.0248, 0.4378, 0.6915], ["O", "18b", 0.0728, 0.3761, 0.134], ["I", "6a", 0, 0, 0.2573]], "relaxed_in": "r²SCAN+U (U = 2.3 eV on Co)", "starting_structure": "a measured one from the Crystallography Open Database"}, "values": {"has_imaginary_modes": false, "highest_frequency_cm-1": 1378, "optical_frequencies_at_gamma_cm-1": [75, 75, 77, 101, 101, 105, 120, 122, 122, 132, 132, 158, 159, 160, 172, 181, 181, 181, 190, 190, 195, 201, 220, 220, 224, 224, 226, 232, 232, 252, 260, 260, 266, 306, 316, 316, 325, 356, 356, 358, 359, 359, 371, 375, 375, 389, 405, 405, 429, 436, 436, 445, 456, 456, 464, 464, 485, 489, 489, 510, 514, 525, 525, 541, 554, 561, 561, 574, 577, 577, 602, 602, 610, 610, 619, 619, 623, 623, 646, 651, 651, 665, 673, 699, 699, 715, 715, 730, 736, 736, 765, 790, 793, 793, 797, 797, 848, 853, 853, 866, 866, 905, 905, 925, 925, 933, 933, 933, 937, 943, 945, 959, 959, 974, 974, 978, 998, 998, 1038, 1039, 1041, 1041, 1052, 1052, 1058, 1058, 1068, 1096, 1103, 1103, 1119, 1150, 1150, 1163, 1166, 1166, 1171, 1352, 1352, 1359, 1359], "highest_longitudinal_frequency_at_gamma_cm-1": 1378, "frequencies_at_zone_boundary_cm-1": {"q = (0, 0, 3/2)": [71, 71, 71, 71, 86, 86, 124, 124, 124, 124, 137, 137, 137, 137, 153, 153, 169, 169, 182, 182, 183, 183, 183, 183, 225, 225, 226, 226, 234, 234, 266, 266, 269, 269, 269, 269, 291, 291, 312, 312, 312, 312, 341, 341, 369, 369, 369, 369, 417, 417, 417, 417, 421, 421, 453, 453, 464, 464, 464, 464, 512, 512, 512, 512, 520, 520, 539, 539, 539, 539, 551, 551, 607, 607, 607, 607, 612, 612, 637, 637, 656, 656, 656, 656, 656, 656, 717, 717, 717, 717, 759, 759, 759, 759, 764, 764, 808, 808, 826, 826, 826, 826, 885, 885, 885, 885, 923, 923, 923, 923, 939, 939, 949, 949, 959, 959, 959, 959, 1006, 1006, 1028, 1028, 1063, 1063, 1063, 1063, 1072, 1072, 1084, 1084, 1084, 1084, 1140, 1140, 1154, 1154, 1154, 1154, 1171, 1171, 1356, 1356, 1356, 1356], "q = (1/2, 0, 1/2)": [74, 74, 78, 78, 82, 82, 117, 118, 123, 124, 140, 140, 143, 143, 155, 155, 168, 169, 173, 173, 185, 185, 193, 193, 216, 217, 229, 230, 244, 244, 253, 253, 263, 263, 276, 276, 283, 283, 319, 319, 327, 328, 344, 344, 362, 362, 376, 376, 399, 400, 403, 403, 439, 439, 453, 453, 462, 462, 471, 471, 489, 489, 498, 498, 518, 518, 540, 540, 551, 551, 575, 575, 594, 594, 602, 602, 620, 620, 642, 642, 650, 650, 654, 654, 669, 669, 702, 702, 710, 710, 755, 755, 766, 766, 783, 783, 804, 804, 820, 820, 832, 832, 884, 884, 892, 892, 923, 923, 927, 927, 943, 943, 947, 947, 954, 954, 974, 974, 999, 999, 1025, 1025, 1039, 1039, 1054, 1054, 1077, 1077, 1083, 1083, 1092, 1092, 1133, 1133, 1148, 1148, 1155, 1155, 1181, 1181, 1355, 1355, 1366, 1366], "q = (0, 1/2, 1)": [75, 80, 83, 83, 84, 86, 103, 106, 121, 128, 131, 134, 144, 151, 152, 156, 159, 169, 174, 189, 194, 195, 200, 210, 213, 214, 220, 228, 242, 254, 265, 266, 269, 278, 281, 284, 290, 291, 294, 306, 311, 327, 330, 332, 348, 372, 387, 389, 394, 400, 400, 416, 420, 429, 440, 449, 450, 462, 469, 470, 478, 501, 509, 511, 513, 529, 538, 546, 547, 548, 551, 573, 585, 597, 601, 615, 628, 635, 637, 639, 646, 649, 649, 652, 664, 673, 691, 718, 731, 732, 737, 758, 761, 770, 777, 781, 791, 809, 823, 834, 837, 840, 845, 871, 888, 905, 925, 928, 928, 929, 936, 938, 947, 950, 956, 960, 961, 973, 989, 999, 1023, 1032, 1033, 1052, 1062, 1064, 1074, 1080, 1081, 1090, 1102, 1107, 1114, 1127, 1142, 1142, 1154, 1165, 1178, 1195, 1349, 1354, 1362, 1377]}, "dispersion_cm-1": {"(ζ, 0, 0)": {"ζ = 0": [0, 0, 0, 75, 75, 77, 101, 101, 105, 120, 122, 131, 132, 132, 158, 159, 160, "…", 1195, 1352, 1359, 1359, 1378], "ζ = 3/4*": [69, 75, 76, 78, 83, 84, 114, 119, 121, 123, 128, 133, 145, 148, 152, "…", 1189, 1353, 1358, 1358, 1364], "ζ = 3/2": [75, 80, 83, 83, 84, 85, 103, 106, 121, 128, 131, 134, 144, 151, 152, "…", 1195, 1349, 1354, 1362, 1377]}, "(ζ, ζ, 0)": {"ζ = 0": [0, 0, 0, 75, 75, 77, 101, 101, 105, 120, 122, 131, 132, 132, 158, 159, 160, "…", 1195, 1352, 1359, 1359, 1378], "ζ = 1/3*": [74, 79, 79, 80, 82, 84, 115, 119, 126, 128, 136, 143, 146, 150, 155, "…", 1187, 1352, 1352, 1369, 1369], "ζ = 1/2": [75, 80, 83, 83, 84, 85, 103, 106, 121, 128, 131, 134, 144, 151, 152, "…", 1195, 1349, 1354, 1362, 1377]}, "(0, 0, ζ)": {"ζ = 0": [0, 0, 0, 75, 75, 77, 101, 101, 105, 122, 122, 125, 132, 132, 158, 159, 160, "…", 1171, 1352, 1352, 1359, 1359], "ζ = 3/4*": [49, 49, 75, 75, 78, 81, 107, 107, 118, 124, 124, 130, 130, 137, 156, 156, "…", 1170, 1353, 1353, 1358, 1358], "ζ = 3/2": [71, 71, 71, 71, 86, 86, 124, 124, 124, 124, 137, 137, 137, 137, 153, 153, 169, 169, 182, 182, 183, 183, 183, 183, 225, 225, 226, 226, 234, 234, "…", 1140, 1140, 1154, 1154, 1154, 1154, 1171, 1171, 1356, 1356, 1356, 1356]}}, "density_of_states": {"bin_width_cm-1": 100, "percent_of_modes": [4, 12, 10, 8, 9, 8, 9, 7, 6, 10, 8, 6, 0, 3]}, "mean_frequency_cm-1": 607, "mean_frequency_by_element_cm-1": {"Co": 182, "B": 860, "O": 607, "I": 94}, "debye_temperature_of_the_mean_frequency_K": 1164, "widest_gap_cm-1": 154, "branch_groups": [{"branches": 6, "range_cm-1": [0, 87], "kinetic_energy_percent": {"I": 71, "Co": 22}}, {"branches": 80, "range_cm-1": [101, 673], "kinetic_energy_percent": {"O": 60, "Co": 21, "B": 17}}, {"branches": 20, "range_cm-1": [691, 912], "kinetic_energy_percent": {"O": 78, "B": 22}}, {"branches": 12, "range_cm-1": [921, 978], "kinetic_energy_percent": {"B": 51, "O": 49}}, {"branches": 2, "range_cm-1": [989, 1006], "kinetic_energy_percent": {"B": 62, "O": 38}}, {"branches": 20, "range_cm-1": [1021, 1195], "kinetic_energy_percent": {"B": 69, "O": 31}}, {"branches": 4, "range_cm-1": [1349, 1378], "kinetic_energy_percent": {"B": 73, "O": 27}}], "zero_point_energy_meV_per_atom": 112.8, "vibrational_free_energy_meV_per_atom": {"50 K": 113, "100 K": 112, "200 K": 107, "298 K": 97, "600 K": 39, "1000 K": -85}, "vibrational_entropy_J_per_K_mol_atoms": {"50 K": 0.7, "100 K": 2.7, "200 K": 7.4, "298 K": 12.0, "600 K": 24.0, "1000 K": 35.2}, "isochoric_heat_capacity_J_per_K_mol_atoms": {"50 K": 1.6, "100 K": 4.5, "200 K": 9.5, "298 K": 13.6, "600 K": 20.3, "1000 K": 23.0}, "isochoric_specific_heat_at_298_K_J_per_g_K": 0.556, "mean_on_site_force_constant_N_per_m": {"Co": 144, "B": 533, "O": 422, "I": 75}, "rms_displacement_along_one_axis_at_298_K_Å": {"Co": 0.078, "B": 0.061, "O": 0.063, "I": 0.089}, "rms_displacement_along_one_axis_at_0_K_Å": {"Co": 0.043, "B": 0.049, "O": 0.048, "I": 0.039}, "rms_displacement_by_axis_at_298_K_Å": {"Co": {"c": 0.077, "perpendicular to c": 0.079}, "B": {"c": 0.065, "perpendicular to c": 0.059}, "O": {"c": 0.066, "perpendicular to c": 0.062}, "I": {"c": 0.09, "perpendicular to c": 0.088}}}, "ground_state": {"method": "r²SCAN+U", "program": "dft", "energy_above_hull_meV_per_atom": 0, "magnetic_order": "antiferromagnetic"}, "notes_on_the_results": {"notes": ["The zone's boundary is listed only where a wave doubles the cell. The softest mode there has 62% of its kinetic energy on I and 29% on Co, and moves the atoms mostly perpendicular to c. I moves furthest.", "The forces are those of its calculated antiferromagnetic order at 0 K.", "Its d or f orbitals are ordered, and how its modes split depends on which of their states the search found.", "The remaining notes are on the crystal's structure and ground state.", "The crystal's relaxation began in space group F-43c with 48 atoms in the primitive cell, and didn't keep that symmetry.", "The ground state's band edges weren't searched for again with spin–orbit coupling, so its gap with that may be too wide."]}, "run_times": {"this_property": ["r²SCAN+U single point, 649 runs (spin-polarised): from 63 s (48 atoms, 48 k-points) to 5.6 min (96 atoms, 24 k-points) on 16 vCPUs, summing to 36 h.", "PBEsol+U single point, 3 runs (48 atoms, spin-polarised): from 40 s (3×3×3 k-mesh) to 1.9 min (96 k-points) on 16 vCPUs (AMD EPYC), summing to 3.4 min.", "PBEsol+U search for the lowest filling of the orbitals (48 atoms, 9 k-points, spin-polarised, light settings): 4.2 min on 4 vCPUs (AMD EPYC).", "PBEsol+U relaxation (48 atoms, 3×3×3 k-mesh, spin-polarised, 7 steps): 80 s on 16 vCPUs (AMD EPYC).", "PBEsol+U single point with band energies, 3 runs (48 atoms, 96 k-points, spin-polarised): from 2.2 min (bands at 30 k-points) to 3.4 min (bands at 121 k-points) on 16 vCPUs (AMD EPYC), summing to 8.5 min.", "PBEsol+U DFPT permittivity and Born charges with their ground state (48 atoms, 48 k-points, 4×4×4 k-mesh for the field's response in a reduced basis, spin-polarised): 12 min on 32 vCPUs (Intel Xeon).", "phonopy, phonon spectrum and thermal properties from given force constants (48 atoms): 38 s on 4 vCPUs (AMD EPYC).", "phonopy, phonon density of states from given force constants (48 atoms): 17 s on 4 vCPUs (AMD EPYC).", "phonopy, phonon dispersion from given force constants (48 atoms): 3 s on 4 vCPUs (AMD EPYC).", "Together these used 588 vCPU-hours."]}}